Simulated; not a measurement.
{"formula": "NaMn2AcF8", "space_group": "I-4", "property": "Bader charges", "method": {"name": "r²SCAN+U (U = 1.7 eV on Mn), with Bader's analysis of the density", "program": "our DFT code", "known_error": "In our tests on over 100 crystals, our DFT code's and VASP's mean charges of an element differed by 0.01 e in the median, and by about 0.3 e at most, in perchlorates, where our DFT code's match a calculation with all the electrons."}, "notes": ["A Bader charge is not an oxidation state: in a salt it's usually smaller, and in an alloy it also counts how the atoms share the space.", "Our own script averages the atoms' charges, and gives any maximum of the density on a bond between two like atoms of a non-metal or metalloid to those atoms.", "The values leave out spin–orbit coupling.", "The remaining notes are on the crystal's structure and ground state.", "In our tests on five chlorides and bromides, the gap in r²SCAN with a U was up to 1.5 eV too narrow. We have tested no fluoride, whose gap may be several eV too narrow.", "r²SCAN+U can choose the wrong magnetic order, or give one to a crystal that really has none."], "structure": {"cell": {"a": 5.55, "c": 11.248}, "sites": [["Na", "2a", 0, 0, 0], ["Mn", "2b", 0, 0, 0.5], ["Mn", "2c", 0, 0.5, 0.25], ["Ac", "2d", 0, 0.5, 0.75], ["F", "8g", 0.1996, 0.2383, 0.5982], ["F", "8g", 0.1925, 0.7448, 0.1514]], "relaxed_in": "r²SCAN+U (U = 1.7 eV on Mn)", "starting_structure": "a calculated one from the Alexandria database"}, "values": {"mean_charges_e": {"Na": 0.92, "Mn": 1.64, "Ac": 2.48, "F": -0.84}, "mean_basin_volumes_Å3": {"Na": 8.5, "Mn": 10.9, "Ac": 20.6, "F": 15.3}}, "ground_state": {"method": "r²SCAN+U", "program": "our DFT code", "energy_above_hull_meV_per_atom": 71, "magnetic_order": "ferrimagnetic"}, "notes_on_the_results": {"notes": ["The remaining notes are on the crystal's structure and ground state.", "Its opposed Mn moments are equal, as in an antiferromagnet, and it counts as ferrimagnetic only because no symmetry relates their sites."]}, "run_times": {"this_property": ["Our DFT code, r²SCAN+U single point with Bader charges (12 atoms, 256 k-points, spin-polarised): 14 s on 16 vCPUs (AMD EPYC)."]}}